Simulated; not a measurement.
{"pair": "H–Ba", "atomic_numbers": [1, 56], "series": ["Short-range repulsion between H and another atom", "Short-range repulsion between Ba and another atom"], "about": "The energy of two neutral atoms as they're pushed together, over that of the separate atoms in the same method. It sets how an ion scatters and slows in plasma etching, sputtering and implantation. Each value is that of the lowest electronic state found with the nuclei at rest. A real collision can be too fast to stay in that state, and can eject electrons, and in a solid the neighbours change the last few eV.", "method": "All-electron calculations in PySCF, spin-unrestricted, with scalar relativity (spin-free X2C), Gaussian nuclei, density fitting and no spin–orbit coupling. The basis is Dyall's uncontracted all-electron triple-zeta one, to which we added even-tempered diffuse functions, and d and f functions in its gaps. It has no counterpoise correction. Of the functionals, r²SCAN is the main one, and only ωB97M-V has a term for dispersion.", "search": "At each distance r²SCAN searched the spins and the numbers of filled σ, π, δ and φ orbitals, in the like double-zeta basis, with real orbitals and the symmetry C2v. It moved one electron at a time, tried the neighbouring distances' configurations and orbitals, and tried opposite spins on the two atoms. The other methods ranked up to twelve of its configurations within 2 eV of its lowest, in that basis. Its own lowest few and each of theirs were then run in the triple-zeta basis, where each method gives its lowest. They all start from r²SCAN's orbitals, so they can miss a state that it puts higher or lacks, as where Hartree–Fock would part the two spins further, or slide into another of the same symmetry. No solution's stability was tested, so one may be a saddle point, and too high. For each free atom, up to eight within 2 eV were run in every method. A d-block atom was also run from every high-spin filling of its s and d orbitals, and of their hybrids. Under about 100 eV, Hartree–Fock then made a like search of its own for the pair, and gives the lower of its two results. MP2 and CCSD(T) weren't run on that search's states.", "correlated_methods": "CCSD(T) is unrestricted MP2 in the triple-zeta basis, plus the difference between CCSD(T) and MP2 in the double-zeta one, without its highest empty orbitals. For the pair it's the lowest over the configurations that are lowest in r²SCAN, ωB97M-V or MP2. A run with an amplitude over 0.6 has broken down, and isn't counted, for the pair or for an atom. CCSD(T) also needs the same Hartree–Fock determinant in both bases. So under 100 eV it isn't given where a jump in the difference between their MP2 correlation energies suggests otherwise, as at about 0.2% of points. MP2 and CCSD(T) correlate the outer 29 of the 57 electrons, and are given only at distances where a gap still lies between those and the rest. In MP2 tests of four heavy pairs that freeze shallow shells, that raised the repulsion by up to 4% at 20 to 110 eV, and by up to 16% at a few eV.", "formulas": "ZBL, Kr–C and Molière aren't calculations of this pair. They're the general screened Coulomb formulas that simulators of sputtering and implantation use, with the last two on Firsov's screening length, as in SDTrimSP's manual (Mutzke et al., report IPP 2019-02).", "numerical_checks": "A sample of 89 pairs was searched again, about twice as widely. Atoms with open d shells are the hardest to search, and there is one such atom in 39 of those pairs, and two in 14. Of the sample's 1845 distances, the second search was over 0.05 eV lower at 5 (at worst by 0.08 eV, for Mg–La at 2.2 Å, or 4% of its energy of 2.11 eV), and the first at 4 (at worst by 0.12 eV, for Br–Zr at 2 Å, or 7.1% of its energy of -1.67 eV). At 24 test geometries of 12 pairs, a much finer grid, exact integrals on the same density, and dropping fewer nearly dependent functions each moved r²SCAN's repulsion by at most 0.004 eV, and at most 0.7%.", "lab_check": "This sort of pair hasn't been checked against measurements, which we have only for pairs of noble gases. Pairs of noble gases missed our check against 26 curves of 14 pairs, which were fitted to the scattering of fast beams between 1954 and 1974, and mostly come from one review (Leonas, Sov. Phys. Usp. 15, 266 (1973)). At the middles of those curves, from 0.4 to 78 eV, r²SCAN's closest approach is off by a mean 5.4% (the mark was 5%, the signed mean is +3.7% and the worst 13%), CCSD(T)'s by 5.4% and the ZBL formula's by 9.7%. In its changes between pairs, of a mean 0.61 Å, r²SCAN is off by 21% (the mark was a third), with the right sign in 219 of the 222 over 0.1 Å.", "doubts": ["Some of these results are doubtful; see the notes after them."], "free_atoms_in_r²SCAN": {"H": {"spin": 1, "highest_filled_level_eV": -8.03}, "Ba": {"spin": 0, "highest_filled_level_eV": -3.21}}, "energies_eV": [{"distance_Å": 0.05, "r²SCAN": 10381.8, "LDA": 10381.5, "PBE0": 10381.8, "ωB97M-V": 10382.4, "Hartree–Fock": 10383.6, "MP2": 10382.6, "CCSD(T)": 10382.4, "ZBL": 10954.0, "Kr–C": 10789.2, "Molière": 10260.2}, {"distance_Å": 0.07, "r²SCAN": 6478.7, "LDA": 6477.7, "PBE0": 6478.5, "ωB97M-V": 6479.0, "Hartree–Fock": 6480.4, "MP2": 6479.2, "CCSD(T)": 6479.0, "ZBL": 6867.4, "Kr–C": 6697.4, "Molière": 6379.3}, {"distance_Å": 0.1, "r²SCAN": 3761.2, "LDA": 3760.2, "PBE0": 3761.1, "ωB97M-V": 3761.4, "Hartree–Fock": 3763.5, "MP2": 3762.5, "CCSD(T)": 3762.2, "ZBL": 4020.0, "Kr–C": 3866.2, "Molière": 3694.6}, {"distance_Å": 0.125, "r²SCAN": 2612.4, "LDA": 2611.5, "PBE0": 2612.4, "ωB97M-V": 2612.6, "Hartree–Fock": 2615.7, "MP2": 2613.7, "CCSD(T)": 2613.5, "ZBL": 2802.1, "Kr–C": 2669.9, "Molière": 2556.0}, {"distance_Å": 0.15, "r²SCAN": 1919.9, "LDA": 1918.8, "PBE0": 1919.9, "ωB97M-V": 1920.1, "Hartree–Fock": 1923.2, "MP2": 1921.3, "CCSD(T)": 1920.8, "ZBL": 2049.8, "Kr–C": 1939.9, "Molière": 1860.1}, {"distance_Å": 0.2, "r²SCAN": 1153.5, "LDA": 1152.0, "PBE0": 1153.7, "ωB97M-V": 1154.0, "Hartree–Fock": 1157.3, "MP2": 1155.4, "CCSD(T)": 1155.1, "ZBL": 1204.2, "Kr–C": 1131.5, "Molière": 1091.7}, {"distance_Å": 0.25, "r²SCAN": 744.6, "LDA": 743.3, "PBE0": 745.0, "ωB97M-V": 745.1, "Hartree–Fock": 749.8, "MP2": 746.8, "CCSD(T)": 746.4, "ZBL": 766.9, "Kr–C": 719.5, "Molière": 703.7}, {"distance_Å": 0.3, "r²SCAN": 501.5, "LDA": 500.5, "PBE0": 502.0, "ωB97M-V": 502.0, "Hartree–Fock": 506.5, "MP2": 503.6, "CCSD(T)": 503.3, "ZBL": 515.3, "Kr–C": 483.8, "Molière": 483.6}, {"distance_Å": 0.35, "r²SCAN": 351.7, "LDA": 350.8, "PBE0": 352.2, "ωB97M-V": 352.2, "Hartree–Fock": 355.3, "MP2": 353.7, "CCSD(T)": 353.3, "ZBL": 360.1, "Kr–C": 338.3, "Molière": 347.9}, {"distance_Å": 0.4, "r²SCAN": 256.5, "LDA": 255.7, "PBE0": 256.9, "ωB97M-V": 257.0, "Hartree–Fock": 259.7, "MP2": 258.0, "CCSD(T)": 257.8, "ZBL": 259.4, "Kr–C": 243.7, "Molière": 258.8}, {"distance_Å": 0.45, "r²SCAN": 193.2, "LDA": 192.3, "PBE0": 193.6, "ωB97M-V": 193.7, "Hartree–Fock": 196.5, "MP2": 194.7, "CCSD(T)": 194.5, "ZBL": 191.6, "Kr–C": 179.7, "Molière": 197.3}, {"distance_Å": 0.5, "r²SCAN": 149.2, "LDA": 148.2, "PBE0": 149.5, "ωB97M-V": 149.6, "Hartree–Fock": 152.5, "MP2": 150.8, "CCSD(T)": 150.5, "ZBL": 144.4, "Kr–C": 135.0, "Molière": 153.3}, {"distance_Å": 0.6, "r²SCAN": 92.04, "LDA": 91.25, "PBE0": 92.55, "ωB97M-V": 92.66, "Hartree–Fock": 95.64, "MP2": 93.76, "CCSD(T)": 93.53, "ZBL": 86.11, "Kr–C": 79.8, "Molière": 96.39}, {"distance_Å": 0.7, "r²SCAN": 57.9, "LDA": 57.36, "PBE0": 58.32, "ωB97M-V": 58.43, "Hartree–Fock": 60.84, "MP2": 59.16, "CCSD(T)": 59.0, "ZBL": 54.03, "Kr–C": 49.52, "Molière": 62.85}, {"distance_Å": 0.8, "r²SCAN": 36.83, "LDA": 36.49, "PBE0": 37.18, "ωB97M-V": 37.31, "Hartree–Fock": 39.17, "MP2": 37.93, "CCSD(T)": 37.7, "ZBL": 35.22, "Kr–C": 31.91, "Molière": 42.0}, {"distance_Å": 0.9, "r²SCAN": 23.64, "LDA": 23.43, "PBE0": 23.94, "ωB97M-V": 24.1, "Hartree–Fock": 25.59, "MP2": 24.63, "CCSD(T)": 24.39, "ZBL": 23.64, "Kr–C": 21.18, "Molière": 28.56}, {"distance_Å": 1.0, "r²SCAN": 15.23, "LDA": 15.1, "PBE0": 15.51, "ωB97M-V": 15.7, "Hartree–Fock": 16.95, "MP2": 16.15, "CCSD(T)": 15.91, "ZBL": 16.24, "Kr–C": 14.39, "Molière": 19.68}, {"distance_Å": 1.1, "r²SCAN": 9.72, "LDA": 9.632, "PBE0": 9.992, "ωB97M-V": 10.23, "Hartree–Fock": 11.32, "MP2": 10.62, "CCSD(T)": 10.38, "ZBL": 11.37, "Kr–C": 9.96, "Molière": 13.71}, {"distance_Å": 1.2, "r²SCAN": 6.014, "LDA": 5.946, "PBE0": 6.28, "ωB97M-V": 6.54, "Hartree–Fock": 7.535, "MP2": 6.887, "CCSD(T)": 6.657, "ZBL": 8.097, "Kr–C": 6.998, "Molière": 9.625}, {"distance_Å": 1.3, "r²SCAN": 3.446, "LDA": 3.394, "PBE0": 3.708, "ωB97M-V": 3.981, "Hartree–Fock": 4.896, "MP2": 4.295, "CCSD(T)": 4.078, "ZBL": 5.846, "Kr–C": 4.976, "Molière": 6.806}, {"distance_Å": 1.4, "r²SCAN": 1.625, "LDA": 1.588, "PBE0": 1.884, "ωB97M-V": 2.157, "Hartree–Fock": 2.999, "MP2": 2.447, "CCSD(T)": 2.24, "ZBL": 4.275, "Kr–C": 3.573, "Molière": 4.842}, {"distance_Å": 1.5, "r²SCAN": 0.315, "LDA": 0.292, "PBE0": 0.57, "ωB97M-V": 0.834, "Hartree–Fock": 1.604, "MP2": 1.109, "CCSD(T)": 0.909, "ZBL": 3.162, "Kr–C": 2.586, "Molière": 3.463}, {"distance_Å": 1.6, "r²SCAN": -0.633, "LDA": -0.639, "PBE0": -0.379, "ωB97M-V": -0.131, "Hartree–Fock": 0.57, "MP2": 0.136, "CCSD(T)": -0.062, "ZBL": 2.364, "Kr–C": 1.883, "Molière": 2.487}, {"distance_Å": 1.8, "r²SCAN": -1.795, "LDA": -1.766, "PBE0": -1.538, "ωB97M-V": -1.329, "Hartree–Fock": -0.755, "MP2": -1.063, "CCSD(T)": -1.264, "ZBL": 1.361, "Kr–C": 1.015, "Molière": 1.298}], "closest_approach": {"about": "The turning point of a head-on collision with that energy in the centre-of-mass frame, by interpolating each method's energies.", "values": [{"energy_eV": 1, "distance_Å": {"r²SCAN": 1.444, "LDA": 1.441, "PBE0": 1.464, "ωB97M-V": 1.486, "Hartree–Fock": 1.555, "MP2": 1.51, "CCSD(T)": 1.492, "ZBL": 1.917, "Kr–C": 1.805, "Molière": 1.881}, "formulas'_errors_in_%_of_r²SCAN's_distance": {"ZBL": 32.8, "Kr–C": 25.0, "Molière": 30.3}, "of_the_methods_but_Hartree–Fock": {"spread_in_%_of_r²SCAN's_distance": 4.7, "against_ZBL": "all stop the atoms closer together"}}, {"energy_eV": 3, "distance_Å": {"r²SCAN": 1.322, "LDA": 1.319, "PBE0": 1.335, "ωB97M-V": 1.35, "Hartree–Fock": 1.4, "MP2": 1.367, "CCSD(T)": 1.355, "ZBL": 1.518, "Kr–C": 1.454, "Molière": 1.543}, "formulas'_errors_in_%_of_r²SCAN's_distance": {"ZBL": 14.9, "Kr–C": 10.0, "Molière": 16.8}, "of_the_methods_but_Hartree–Fock": {"spread_in_%_of_r²SCAN's_distance": 3.6, "against_ZBL": "all stop the atoms closer together"}}, {"energy_eV": 10, "distance_Å": {"r²SCAN": 1.094, "LDA": 1.092, "PBE0": 1.1, "ωB97M-V": 1.105, "Hartree–Fock": 1.131, "MP2": 1.114, "CCSD(T)": 1.109, "ZBL": 1.137, "Kr–C": 1.099, "Molière": 1.189}, "formulas'_errors_in_%_of_r²SCAN's_distance": {"ZBL": 4.0, "Kr–C": 0.5, "Molière": 8.7}, "of_the_methods_but_Hartree–Fock": {"spread_in_%_of_r²SCAN's_distance": 2.0, "against_ZBL": "all stop the atoms closer together"}}, {"energy_eV": 30, "distance_Å": {"r²SCAN": 0.846, "LDA": 0.844, "PBE0": 0.849, "ωB97M-V": 0.85, "Hartree–Fock": 0.862, "MP2": 0.854, "CCSD(T)": 0.852, "ZBL": 0.839, "Kr–C": 0.815, "Molière": 0.887}, "formulas'_errors_in_%_of_r²SCAN's_distance": {"ZBL": -0.8, "Kr–C": -3.7, "Molière": 4.8}, "of_the_methods_but_Hartree–Fock": {"spread_in_%_of_r²SCAN's_distance": 1.2, "against_ZBL": "all stop the atoms farther apart"}}, {"energy_eV": 100, "distance_Å": {"r²SCAN": 0.582, "LDA": 0.581, "PBE0": 0.583, "ωB97M-V": 0.584, "Hartree–Fock": 0.59, "MP2": 0.586, "CCSD(T)": 0.586, "ZBL": 0.57, "Kr–C": 0.556, "Molière": 0.592}, "formulas'_errors_in_%_of_r²SCAN's_distance": {"ZBL": -2.1, "Kr–C": -4.6, "Molière": 1.6}, "of_the_methods_but_Hartree–Fock": {"spread_in_%_of_r²SCAN's_distance": 0.9, "against_ZBL": "all stop the atoms farther apart"}}, {"energy_eV": 300, "distance_Å": {"r²SCAN": 0.3745, "LDA": 0.3741, "PBE0": 0.3747, "ωB97M-V": 0.3748, "Hartree–Fock": 0.3763, "MP2": 0.3754, "CCSD(T)": 0.3752, "ZBL": 0.3773, "Kr–C": 0.3679, "Molière": 0.3744}, "formulas'_errors_in_%_of_r²SCAN's_distance": {"ZBL": 0.8, "Kr–C": -1.8, "Molière": 0.0}, "of_the_methods_but_Hartree–Fock": {"spread_in_%_of_r²SCAN's_distance": 0.4, "against_ZBL": "all stop the atoms closer together"}}, {"energy_eV": 1000, "distance_Å": {"r²SCAN": 0.2156, "LDA": 0.2155, "PBE0": 0.2157, "ωB97M-V": 0.2157, "Hartree–Fock": 0.2161, "MP2": 0.2159, "CCSD(T)": 0.2158, "ZBL": 0.2197, "Kr–C": 0.2129, "Molière": 0.2093}, "formulas'_errors_in_%_of_r²SCAN's_distance": {"ZBL": 1.9, "Kr–C": -1.3, "Molière": -2.9}, "of_the_methods_but_Hartree–Fock": {"spread_in_%_of_r²SCAN's_distance": 0.2, "against_ZBL": "all stop the atoms closer together"}}, {"energy_eV": 3000, "distance_Å": {"r²SCAN": 0.115, "LDA": 0.115, "PBE0": 0.115, "ωB97M-V": 0.115, "Hartree–Fock": 0.1151, "MP2": 0.115, "CCSD(T)": 0.115, "ZBL": 0.12, "Kr–C": 0.1167, "Molière": 0.1136}, "formulas'_errors_in_%_of_r²SCAN's_distance": {"ZBL": 4.3, "Kr–C": 1.5, "Molière": -1.2}, "of_the_methods_but_Hartree–Fock": {"spread_in_%_of_r²SCAN's_distance": 0.0, "against_ZBL": "all stop the atoms closer together"}}]}, "momentum_transfer_cross_section": {"about": "The classical scattering integral of 1 − cos θ over the impact area, at that energy in the centre-of-mass frame, by our own quadrature. A calculated curve counts only where it's positive, so the pair's attraction is left out. The nuclear stopping is the energy that the moving atom loses to one at rest, integrated over the impact area, and so is that area times half its loss in a head-on collision. It's for the elements' mean masses, and leaves out electronic stopping.", "values": [{"energy_eV": 100, "area_Å²": {"r²SCAN": 1.4, "LDA": 1.39, "PBE0": 1.41, "ωB97M-V": 1.41, "Hartree–Fock": 1.44, "MP2": 1.42, "CCSD(T)": 1.42, "ZBL": 1.33, "Kr–C": 1.26, "Molière": 1.47}, "formulas'_errors_in_%_of_r²SCAN's_area": {"ZBL": -5.2, "Kr–C": -10.2, "Molière": 4.7}, "nuclear_stopping": {"H on Ba": {"energy_in_the_laboratory_eV": 101, "eV_Å²": {"r²SCAN": 2.04, "ZBL": 1.93}}, "Ba on H": {"energy_in_the_laboratory_eV": 13724, "eV_Å²": {"r²SCAN": 278.0, "ZBL": 264.0}}}}, {"energy_eV": 300, "area_Å²": {"r²SCAN": 0.628, "LDA": 0.625, "PBE0": 0.629, "ωB97M-V": 0.629, "Hartree–Fock": 0.638, "MP2": 0.632, "CCSD(T)": 0.632, "ZBL": 0.615, "Kr–C": 0.586, "Molière": 0.637}, "formulas'_errors_in_%_of_r²SCAN's_area": {"ZBL": -2.1, "Kr–C": -6.7, "Molière": 1.4}, "nuclear_stopping": {"H on Ba": {"energy_in_the_laboratory_eV": 302, "eV_Å²": {"r²SCAN": 2.75, "ZBL": 2.69}}, "Ba on H": {"energy_in_the_laboratory_eV": 41171, "eV_Å²": {"r²SCAN": 374.0, "ZBL": 366.0}}}}, {"energy_eV": 1000, "area_Å²": {"r²SCAN": 0.224, "LDA": 0.224, "PBE0": 0.224, "ωB97M-V": 0.224, "Hartree–Fock": 0.226, "MP2": 0.225, "CCSD(T)": 0.225, "ZBL": 0.229, "Kr–C": 0.216, "Molière": 0.216}, "formulas'_errors_in_%_of_r²SCAN's_area": {"ZBL": 2.0, "Kr–C": -3.6, "Molière": -3.7}, "nuclear_stopping": {"H on Ba": {"energy_in_the_laboratory_eV": 1007, "eV_Å²": {"r²SCAN": 3.27, "ZBL": 3.33}}, "Ba on H": {"energy_in_the_laboratory_eV": 137237, "eV_Å²": {"r²SCAN": 445.0, "ZBL": 454.0}}}}, {"energy_eV": 3000, "area_Å²": {"r²SCAN": 0.0728, "LDA": 0.0728, "PBE0": 0.0729, "ωB97M-V": 0.0729, "Hartree–Fock": 0.0731, "MP2": 0.0729, "CCSD(T)": 0.0729, "ZBL": 0.0773, "Kr–C": 0.0728, "Molière": 0.07}, "formulas'_errors_in_%_of_r²SCAN's_area": {"ZBL": 6.2, "Kr–C": -0.1, "Molière": -4.0}, "nuclear_stopping": {"H on Ba": {"energy_in_the_laboratory_eV": 3022, "eV_Å²": {"r²SCAN": 3.18, "ZBL": 3.38}}, "Ba on H": {"energy_in_the_laboratory_eV": 411711, "eV_Å²": {"r²SCAN": 434.0, "ZBL": 461.0}}}}]}, "electronic_states": {"about": "In r²SCAN. The screening is the energy as a share of the bare nuclei's repulsion. The spin is the excess of electrons with one spin over those with the other, or 2S. Where S² is well over S(S + 1), the determinant mixes several spin states, and its spin needn't be the true ground state's. Other methods' spins are given where their lowest configuration's differs. A dipole is positive if the second atom's end is. The next configuration's energy is over the lowest's, and is given only where one that was run lies within 1 eV. It has to differ in its numbers of σ, π, δ or φ electrons, or of doubly filled orbitals.", "values": [{"distance_Å": 0.05, "screening": 0.644, "electrons": "24 σ, 24 π, 9 δ", "spin": 3, "S²": 3.75, "highest_filled_level_eV": -2.8, "dipole_D": 0.22, "spin_in_other_methods": {"LDA": 1, "ωB97M-V": 1, "MP2": 1, "CCSD(T)": 1}, "next_configuration_eV": 0.03, "starts_tried": 18}, {"distance_Å": 0.07, "screening": 0.562, "electrons": "24 σ, 25 π, 8 δ", "spin": 3, "S²": 3.75, "highest_filled_level_eV": -2.68, "dipole_D": 0.08, "spin_in_other_methods": {"LDA": 1, "ωB97M-V": 1, "MP2": 1, "CCSD(T)": 1}, "next_configuration_eV": 0.0, "starts_tried": 19}, {"distance_Å": 0.1, "screening": 0.466, "electrons": "25 σ, 24 π, 8 δ", "spin": 1, "S²": 1.05, "highest_filled_level_eV": -2.97, "dipole_D": 0.54, "spin_in_other_methods": {"Hartree–Fock": 3}, "next_configuration_eV": 0.11, "starts_tried": 19}, {"distance_Å": 0.125, "screening": 0.405, "electrons": "25 σ, 24 π, 8 δ", "spin": 1, "S²": 1.04, "highest_filled_level_eV": -3.24, "dipole_D": 0.5, "next_configuration_eV": 0.27, "starts_tried": 17}, {"distance_Å": 0.15, "screening": 0.357, "electrons": "25 σ, 24 π, 8 δ", "spin": 1, "S²": 1.04, "highest_filled_level_eV": -3.27, "dipole_D": 0.54, "next_configuration_eV": 0.37, "starts_tried": 18}, {"distance_Å": 0.2, "screening": 0.286, "electrons": "25 σ, 24 π, 8 δ", "spin": 1, "S²": 0.83, "highest_filled_level_eV": -3.01, "dipole_D": 0.85, "next_configuration_eV": 0.8, "starts_tried": 14}, {"distance_Å": 0.25, "screening": 0.231, "electrons": "25 σ, 24 π, 8 δ", "spin": 1, "S²": 0.76, "highest_filled_level_eV": -2.75, "dipole_D": 0.56, "starts_tried": 14}, {"distance_Å": 0.3, "screening": 0.187, "electrons": "25 σ, 24 π, 8 δ", "spin": 1, "S²": 0.76, "highest_filled_level_eV": -2.75, "dipole_D": 0.68, "starts_tried": 14}, {"distance_Å": 0.35, "screening": 0.153, "electrons": "25 σ, 24 π, 8 δ", "spin": 1, "S²": 0.78, "highest_filled_level_eV": -2.83, "dipole_D": 1.15, "starts_tried": 15}, {"distance_Å": 0.4, "screening": 0.127, "electrons": "25 σ, 24 π, 8 δ", "spin": 1, "S²": 1.04, "highest_filled_level_eV": -2.82, "dipole_D": 0.06, "next_configuration_eV": 0.58, "starts_tried": 15}, {"distance_Å": 0.45, "screening": 0.108, "electrons": "25 σ, 24 π, 8 δ", "spin": 1, "S²": 1.03, "highest_filled_level_eV": -3.05, "dipole_D": 0.9, "next_configuration_eV": 0.49, "starts_tried": 15}, {"distance_Å": 0.5, "screening": 0.0925, "electrons": "25 σ, 24 π, 8 δ", "spin": 1, "S²": 0.84, "highest_filled_level_eV": -3.02, "dipole_D": 0.58, "next_configuration_eV": 0.54, "starts_tried": 15}, {"distance_Å": 0.6, "screening": 0.0685, "electrons": "25 σ, 24 π, 8 δ", "spin": 1, "S²": 0.76, "highest_filled_level_eV": -2.84, "dipole_D": -0.13, "next_configuration_eV": 0.88, "starts_tried": 14}, {"distance_Å": 0.7, "screening": 0.0503, "electrons": "25 σ, 24 π, 8 δ", "spin": 1, "S²": 0.76, "highest_filled_level_eV": -2.89, "dipole_D": 0.27, "starts_tried": 14}, {"distance_Å": 0.8, "screening": 0.0365, "electrons": "25 σ, 24 π, 8 δ", "spin": 1, "S²": 0.76, "highest_filled_level_eV": -2.89, "dipole_D": 0.47, "starts_tried": 14}, {"distance_Å": 0.9, "screening": 0.0264, "electrons": "25 σ, 24 π, 8 δ", "spin": 1, "S²": 0.76, "highest_filled_level_eV": -2.85, "dipole_D": 0.52, "starts_tried": 14}, {"distance_Å": 1.0, "screening": 0.0189, "electrons": "25 σ, 24 π, 8 δ", "spin": 1, "S²": 0.75, "highest_filled_level_eV": -2.81, "dipole_D": 0.52, "starts_tried": 14}, {"distance_Å": 1.1, "screening": 0.0133, "electrons": "25 σ, 24 π, 8 δ", "spin": 1, "S²": 0.75, "highest_filled_level_eV": -2.79, "dipole_D": 0.59, "starts_tried": 13}, {"distance_Å": 1.2, "screening": 0.00895, "electrons": "25 σ, 24 π, 8 δ", "spin": 1, "S²": 0.75, "highest_filled_level_eV": -2.76, "dipole_D": 0.69, "starts_tried": 13}, {"distance_Å": 1.3, "screening": 0.00556, "electrons": "25 σ, 24 π, 8 δ", "spin": 1, "S²": 0.75, "highest_filled_level_eV": -2.73, "dipole_D": 0.79, "starts_tried": 12}, {"distance_Å": 1.4, "screening": 0.00282, "electrons": "25 σ, 24 π, 8 δ", "spin": 1, "S²": 0.75, "highest_filled_level_eV": -2.71, "dipole_D": 1.0, "starts_tried": 11}, {"distance_Å": 1.5, "screening": 0.000585, "electrons": "25 σ, 24 π, 8 δ", "spin": 1, "S²": 0.75, "highest_filled_level_eV": -2.71, "dipole_D": 1.25, "starts_tried": 8}, {"distance_Å": 1.6, "screening": -0.00126, "electrons": "25 σ, 24 π, 8 δ", "spin": 1, "S²": 0.75, "highest_filled_level_eV": -2.73, "dipole_D": 1.52, "starts_tried": 8}, {"distance_Å": 1.8, "screening": -0.00401, "electrons": "25 σ, 24 π, 8 δ", "spin": 1, "S²": 0.75, "highest_filled_level_eV": -2.79, "dipole_D": 2.1, "starts_tried": 8}]}, "convergence_with_the_basis": [{"distance_Å": 0.125, "r²SCAN_eV": {"double_zeta": 2614.6, "triple_zeta": 2612.4, "quadruple_zeta": 2612.0}, "triple_over_quadruple_in_%": 0.0}, {"distance_Å": 0.4, "r²SCAN_eV": {"double_zeta": 257.6, "triple_zeta": 256.5, "quadruple_zeta": 256.2}, "triple_over_quadruple_in_%": 0.1}, {"distance_Å": 0.8, "r²SCAN_eV": {"double_zeta": 37.32, "triple_zeta": 36.83, "quadruple_zeta": 36.75}, "triple_over_quadruple_in_%": 0.2}, {"distance_Å": 1.3, "r²SCAN_eV": {"double_zeta": 3.548, "triple_zeta": 3.446, "quadruple_zeta": 3.441}, "triple_over_quadruple_in_%": 0.1}], "against_VASP": {"about": "How close VASP's PAW files can come. These are other runs than those above: r²SCAN without spin and with Fermi smearing of 0.3 eV, for the pair and its atoms, so that both codes treat spin and occupations alike. The values are free energies. VASP had its PBE-made files, a cubic box of 11 Å and the stated cutoff. Its error is against PySCF with all electrons, and includes those of its frozen cores, its overlapping spheres, its cutoff and its box, and that of PySCF's basis. The box's reached 3.5% in tests with Cs, at 3 eV. VASP's error is given as a percentage only where the all-electron repulsion is over 3 eV. A null is a run that didn't converge or finish, as VASP's may not where its spheres overlap far.", "values": [{"distance_Å": 0.4, "all_electrons_eV": 255.6, "VASP_eV": {"H and Ba_sv at 400 eV": 184.0, "H_h_GW and Ba_sv_GW at 900 eV": 206.5}, "error_in_%": {"H and Ba_sv at 400 eV": -28.0, "H_h_GW and Ba_sv_GW at 900 eV": -19.2}}, {"distance_Å": 0.45, "all_electrons_eV": 192.5, "VASP_eV": {"H and Ba_sv at 400 eV": 149.2, "H_h_GW and Ba_sv_GW at 900 eV": 166.0}, "error_in_%": {"H and Ba_sv at 400 eV": -22.5, "H_h_GW and Ba_sv_GW at 900 eV": -13.8}}, {"distance_Å": 0.5, "all_electrons_eV": 148.4, "VASP_eV": {"H and Ba_sv at 400 eV": 122.2, "H_h_GW and Ba_sv_GW at 900 eV": 133.9}, "error_in_%": {"H and Ba_sv at 400 eV": -17.6, "H_h_GW and Ba_sv_GW at 900 eV": -9.7}}, {"distance_Å": 0.6, "all_electrons_eV": 91.24, "VASP_eV": {"H and Ba_sv at 400 eV": 83.36, "H_h_GW and Ba_sv_GW at 900 eV": 87.23}, "error_in_%": {"H and Ba_sv at 400 eV": -8.6, "H_h_GW and Ba_sv_GW at 900 eV": -4.4}}, {"distance_Å": 0.7, "all_electrons_eV": 57.11, "VASP_eV": {"H and Ba_sv at 400 eV": 57.08, "H_h_GW and Ba_sv_GW at 900 eV": 56.29}, "error_in_%": {"H and Ba_sv at 400 eV": -0.1, "H_h_GW and Ba_sv_GW at 900 eV": -1.4}}, {"distance_Å": 0.8, "all_electrons_eV": 36.03, "VASP_eV": {"H and Ba_sv at 400 eV": 38.72, "H_h_GW and Ba_sv_GW at 900 eV": 35.96}, "error_in_%": {"H and Ba_sv at 400 eV": 7.5, "H_h_GW and Ba_sv_GW at 900 eV": -0.2}}, {"distance_Å": 0.9, "all_electrons_eV": 22.81, "VASP_eV": {"H and Ba_sv at 400 eV": 25.87, "H_h_GW and Ba_sv_GW at 900 eV": 22.87}, "error_in_%": {"H and Ba_sv at 400 eV": 13.4, "H_h_GW and Ba_sv_GW at 900 eV": 0.2}}, {"distance_Å": 1.0, "all_electrons_eV": 14.4, "VASP_eV": {"H and Ba_sv at 400 eV": 16.93, "H_h_GW and Ba_sv_GW at 900 eV": 14.46}, "error_in_%": {"H and Ba_sv at 400 eV": 17.6, "H_h_GW and Ba_sv_GW at 900 eV": 0.4}}, {"distance_Å": 1.1, "all_electrons_eV": 8.898, "VASP_eV": {"H and Ba_sv at 400 eV": 10.76, "H_h_GW and Ba_sv_GW at 900 eV": 8.95}, "error_in_%": {"H and Ba_sv at 400 eV": 21.0, "H_h_GW and Ba_sv_GW at 900 eV": 0.6}}, {"distance_Å": 1.2, "all_electrons_eV": 5.198, "VASP_eV": {"H and Ba_sv at 400 eV": 6.507, "H_h_GW and Ba_sv_GW at 900 eV": 5.238}, "error_in_%": {"H and Ba_sv at 400 eV": 25.2, "H_h_GW and Ba_sv_GW at 900 eV": 0.8}}, {"distance_Å": 1.3, "all_electrons_eV": 2.633, "VASP_eV": {"H and Ba_sv at 400 eV": 3.548, "H_h_GW and Ba_sv_GW at 900 eV": 2.666}}, {"distance_Å": 1.4, "all_electrons_eV": 0.814, "VASP_eV": {"H and Ba_sv at 400 eV": 1.461, "H_h_GW and Ba_sv_GW at 900 eV": 0.841}}, {"distance_Å": 1.5, "all_electrons_eV": -0.494, "VASP_eV": {"H and Ba_sv at 400 eV": -0.033, "H_h_GW and Ba_sv_GW at 900 eV": -0.472}}]}, "notes_on_the_results": {"doubts": ["At 0.15, 0.25, 0.3 Å a coupled-cluster amplitude is over 0.25, so one determinant describes the pair poorly, and MP2 and CCSD(T) are less sure there."]}, "run_times": ["a free atom's levels in PySCF, in r²SCAN and then Hartree–Fock, to choose its frozen core, 2 runs (1 atoms): 2 to 6 s each on 16 vCPUs (AMD EPYC).", "all-electron runs of a free atom in PySCF: a search of its configurations in r²SCAN, and then LDA, PBE0, ωB97M-V, Hartree–Fock, MP2 and CCSD(T), 2 runs (1 atoms): 9 to 151 s each on 16 vCPUs (AMD EPYC).", "all-electron runs of the pair at each distance in PySCF: a search of its configurations in r²SCAN, and then LDA, PBE0, ωB97M-V, Hartree–Fock, MP2 and CCSD(T) (2 atoms): 2,498 s on 32 vCPUs (AMD EPYC).", "a search of the pair's configurations, in all-electron Hartree–Fock in PySCF (2 atoms): 328 s on 16 vCPUs (Intel Xeon).", "all-electron r²SCAN single points without spin in PySCF, of the pair and its atoms (2 atoms): 69 s on 16 vCPUs (Intel Xeon)."]}